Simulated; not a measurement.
{"material": "amorphous SiO₂/largely crystalline HfO₂ with an oxide layer of 50% Nb and 50% Ti", "family": "dipole layers between amorphous silica and largely crystalline hafnia", "design": {"dopant": "Nb", "codopant": "Ti", "share": 50}, "added_cations_1e14_per_cm2": {"Nb": 3.63, "Ti": 3.63}, "method": "Learned potentials made this structure. NEP89 quenched the two films, and PET-MAD relaxed them, and then, with every mass set to 25 u, melted the middle of the stack at 5000 K, held it at 3200 K for 4.5 ps, cooled it to 1400 K in 9 ps and then to 100 K, and relaxed it. r²SCAN at 500 eV (PAW, Γ point, dipole correction) then relaxed it for up to 12 steps, towards 0.12 eV/Å. Atoms tagged 0 stayed where the potentials put them, and those tagged 2 moved as one body. The undoped stacks' and crystalline oxides' values were calculated beforehand in the DFT code, with the same PAW files. A threshold shift is the vacuum step of a blank, which is the same stack with a layer of HfO₂, less this stack's.", "check_against_measurements": "This method missed its check: for six elements, differences between mean shifts were 0.32 V off, where 0.25 was allowed and predicting no change gives 0.44. That supports a large change's direction, and not its size. The other quantities are unchecked. No measured shift was compared for Nb. Measured with Ti alone, in other stacks: about +0.25 V for 1 nm of its oxide (Maeng et al., Applied Physics Letters 96, 082905, 2010).", "limits": "There is no silicon channel, gate metal or fixed charge, and the layer was put at the interface by hand. The potentials have no explicit long-range electrostatics. PET-MAD's energies favour large dipoles more than r²SCAN's do, so it probably exaggerates differences between layers. The slab's free faces can set its gap. The melt's height is fixed by an assumed volume for each oxide, which the added thickness mostly repeats.", "note": "This is one small glass. Its step scatters from glass to glass by 0.6 to 1.2 V, depending on the layer, so only the mean of many is a prediction. A state's shares are as the DFT code divides it among the atoms, and another division would give other shares.", "zero_of_the_shifts": "The blank only adds HfO₂ to HfO₂, which should shift nothing, yet its vacuum step lies 0.26 ± 0.05 V from that of the stack with no layer, for an unknown cause. So the zero of these shifts is unsure by about that much, and those from the blank were mostly more negative than the measured ones. This layer's mean shift is negative from the blank and positive from the stack with no layer, so the calculation doesn't show which way it moves a threshold.", "threshold_shift_of_all_cells_V": {"mean": -0.101, "standard_error": 0.06, "cells": 127, "mean_from_the_stack_with_no_layer": 0.162}, "r2SCAN": {"vacuum_step_hafnia_less_silica_eV": -1.547, "slab_gap_eV": 3.01, "highest_filled_state_shares": {"O": 0.95, "Si": 0.0, "Hf": 0.04, "Nb": 0.0, "Ti": 0.01}, "lowest_empty_state_shares": {"O": 0.29, "Si": 0.01, "Hf": 0.03, "Nb": 0.61, "Ti": 0.06}, "threshold_shift_V": 0.257, "largest_force_left_eV_per_angstrom": 0.091, "dopants": {"Nb": {"effective_coordination_number": 5.03, "oxygen_bond_angstrom": 1.932, "share_of_its_oxygens_on_Si": 0.33, "share_of_its_oxygens_on_Hf": 0.67}, "Ti": {"effective_coordination_number": 4.09, "oxygen_bond_angstrom": 1.863, "share_of_its_oxygens_on_Si": 0.33, "share_of_its_oxygens_on_Hf": 0.61}}, "Si_O_Si_bridges": 39, "oxygens_on_one_Si": 18, "O_O_bonds": 0}, "structure_from_the_learned_potentials": {"cell_angstrom": [10.5, 10.5, 29.0], "elements": "O O O Si O Si Si Si Si O O O Si O O Si O O Si O Si O O Si O Si O Si O Si O O O O O Si O O Si O Si O O O O O O Si O O O O O O O Si O Si Si Si Si O Si O O O O O Si O O O O Hf O Hf Hf O O O O O O O O O Hf Hf O O O Hf O Hf O O O O Hf O Hf O O O Hf O Hf Hf O O O O Hf Hf Hf O Hf Hf O Hf O O O Hf Hf Hf O O O Hf O Hf O O O O O O O O Hf O O O O O Nb O O O O O O O O O O Nb O O O O Nb Nb Ti Ti O Ti Ti O", "tags": "10100111100101111100001100001000111111010101001000010001111010110101010022122122122221112121112222212211211121221221111211112212122111212111122211111111111111111111111111", "positions_angstrom": [[2.97, 5.387, 9.88], [8.64, 5.703, 7.394], [1.805, 9.688, 8.959], [5.654, 4.928, 6.584], [6.681, 10.021, 8.694], [5.413, 0.458, 8.635], [7.62, 4.27, 15.095], [3.693, 6.524, 10.775], [1.656, 4.85, 9.086], [6.353, 4.644, 8.031], [8.553, 8.902, 7.276], [9.223, 3.259, 11.767], [1.719, 0.686, 8.375], [7.664, 0.856, 11.155], [8.948, 7.291, 14.237], [9.022, 10.472, 11.147], [4.279, 9.781, 8.471], [8.891, 9.262, 12.198], [2.967, 1.622, 5.806], [2.766, 3.223, 5.495], [8.082, 9.222, 8.773], [2.188, 3.916, 7.864], [9.228, 9.959, 9.612], [1.33, 1.382, 11.358], [8.873, 7.211, 5.247], [7.969, 4.474, 8.241], [9.904, 9.843, 5.235], [2.728, 4.519, 6.448], [8.127, 0.33, 14.312], [0.227, 0.651, 5.776], [0.451, 7.987, 6.616], [4.494, 1.259, 5.312], [6.378, 3.099, 11.679], [10.342, 0.799, 11.472], [8.152, 4.471, 9.81], [3.085, 8.743, 8.867], [1.725, 1.528, 9.78], [7.546, 6.182, 11.733], [8.563, 2.838, 5.853], [2.216, 0.552, 12.44], [8.208, 5.837, 5.823], [5.257, 1.282, 10.021], [2.876, 1.287, 7.4], [6.054, 3.843, 15.049], [8.455, 3.114, 7.467], [5.592, 3.574, 5.719], [1.323, 2.866, 12.038], [9.53, 8.482, 6.062], [0.432, 0.506, 7.392], [6.58, 5.996, 5.776], [1.726, 0.815, 5.114], [3.222, 6.157, 12.294], [4.114, 5.325, 6.71], [0.811, 6.047, 8.403], [7.326, 1.817, 5.438], [2.752, 6.986, 13.603], [5.299, 6.628, 10.607], [8.022, 1.272, 15.603], [6.702, 7.356, 11.043], [1.43, 6.865, 7.151], [6.212, 1.532, 11.309], [1.761, 5.754, 6.0], [0.18, 3.878, 11.512], [0.553, 4.105, 9.965], [8.563, 4.352, 5.167], [1.418, 5.93, 18.021], [5.712, 1.647, 7.551], [3.239, 8.021, 10.309], [5.797, 2.002, 5.98], [6.311, 8.45, 12.321], [2.737, 7.598, 7.781], [9.898, 2.016, 5.472], [8.2, 3.04, 22.073], [9.674, 10.039, 23.457], [3.581, 8.896, 16.599], [9.675, 3.039, 23.458], [1.836, 8.289, 22.354], [4.392, 8.32, 20.136], [0.469, 4.787, 23.825], [2.949, 6.539, 22.07], [6.628, 6.585, 18.214], [5.67, 6.541, 21.876], [8.528, 1.29, 23.886], [3.277, 4.789, 23.884], [8.198, 6.542, 22.074], [7.984, 5.187, 16.348], [2.915, 4.63, 18.626], [7.9, 8.914, 13.842], [0.469, 8.29, 23.828], [0.823, 8.087, 16.761], [5.669, 10.039, 21.876], [5.563, 9.861, 19.809], [8.567, 8.858, 16.203], [0.345, 6.408, 19.674], [0.423, 3.038, 21.87], [5.718, 1.289, 23.833], [2.952, 3.039, 22.069], [8.529, 8.291, 23.886], [4.423, 3.038, 23.46], [1.916, 1.049, 20.148], [7.087, 1.29, 22.361], [3.276, 1.29, 23.883], [3.862, 6.465, 18.225], [9.391, 3.446, 18.005], [7.088, 4.79, 22.36], [3.314, 6.507, 15.024], [5.28, 6.618, 19.741], [0.277, 10.231, 19.776], [0.42, 10.038, 21.871], [1.521, 4.661, 20.212], [0.421, 6.54, 21.871], [8.53, 4.792, 23.885], [8.032, 4.972, 18.409], [7.085, 8.291, 22.363], [1.838, 4.788, 22.354], [1.363, 2.065, 15.126], [2.692, 7.2, 16.779], [4.914, 10.318, 16.544], [3.801, 4.203, 16.821], [4.42, 10.039, 23.461], [1.064, 8.291, 20.111], [9.501, 4.742, 20.046], [9.429, 9.468, 18.518], [7.822, 8.229, 18.136], [1.837, 1.29, 22.354], [9.674, 6.54, 23.457], [7.054, 8.405, 20.127], [5.718, 4.789, 23.83], [6.282, 9.533, 17.863], [4.421, 6.538, 23.46], [5.673, 3.038, 21.876], [10.475, 2.939, 16.373], [9.842, 1.548, 19.928], [6.383, 1.291, 20.168], [3.276, 8.289, 23.882], [1.374, 2.955, 18.033], [0.469, 1.29, 23.825], [3.904, 1.622, 16.737], [6.874, 4.763, 20.182], [4.324, 4.861, 20.082], [5.599, 3.15, 19.833], [2.948, 10.04, 22.07], [8.197, 10.04, 22.073], [5.717, 8.289, 23.835], [8.268, 4.781, 13.698], [5.926, 9.247, 14.785], [4.801, 9.637, 13.348], [1.15, 7.039, 13.867], [4.056, 0.047, 18.604], [3.796, 0.201, 14.623], [8.484, 2.841, 15.311], [0.105, 4.688, 15.35], [3.732, 2.697, 19.173], [6.504, 1.276, 16.187], [6.296, 3.53, 17.942], [5.413, 0.664, 12.46], [9.416, 1.027, 16.49], [10.111, 5.889, 13.998], [9.183, 6.727, 18.557], [1.158, 0.134, 17.851], [0.715, 9.988, 14.918], [0.142, 5.294, 12.287], [10.299, 9.566, 16.574], [2.668, 1.296, 18.381], [10.468, 3.216, 19.698], [7.758, 4.329, 11.605], [3.353, 8.472, 13.185], [1.961, 0.636, 14.284], [5.161, 3.146, 16.504], [7.526, 7.974, 9.767]]}, "structure_after_r2SCAN": {"cell_angstrom": [10.5, 10.5, 29.0], "elements": "O O O Si O Si Si Si Si O O O Si O O Si O O Si O Si O O Si O Si O Si O Si O O O O O Si O O Si O Si O O O O O O Si O O O O O O O Si O Si Si Si Si O Si O O O O O Si O O O O Hf O Hf Hf O O O O O O O O O Hf Hf O O O Hf O Hf O O O O Hf O Hf O O O Hf O Hf Hf O O O O Hf Hf Hf O Hf Hf O Hf O O O Hf Hf Hf O O O Hf O Hf O O O O O O O O Hf O O O O O Nb O O O O O O O O O O Nb O O O O Nb Nb Ti Ti O Ti Ti O", "tags": "10100111100101111100001100001000111111010101001000010001111010110101010022122122122221112121112222212211211121221221111211112212122111212111122211111111111111111111111111", "positions_angstrom": [[3.035, 5.402, 9.841], [8.64, 5.703, 7.394], [1.807, 9.684, 8.969], [5.654, 4.928, 6.584], [6.681, 10.021, 8.694], [5.431, 0.482, 8.656], [8.088, 4.242, 15.091], [3.82, 6.517, 10.71], [1.701, 4.872, 9.076], [6.353, 4.644, 8.031], [8.553, 8.902, 7.276], [9.375, 3.279, 11.763], [1.719, 0.686, 8.375], [7.833, 0.941, 11.111], [9.323, 7.321, 14.193], [9.151, 10.501, 11.08], [4.274, 9.827, 8.504], [9.008, 9.258, 12.088], [2.967, 1.622, 5.806], [2.766, 3.223, 5.495], [8.082, 9.222, 8.773], [2.188, 3.916, 7.864], [9.26, 9.99, 9.546], [1.479, 1.363, 11.349], [8.873, 7.211, 5.247], [7.969, 4.474, 8.241], [9.904, 9.843, 5.235], [2.728, 4.519, 6.448], [8.611, 0.294, 14.296], [0.227, 0.651, 5.776], [0.451, 7.987, 6.616], [4.494, 1.259, 5.312], [6.515, 3.131, 11.708], [10.5, 0.759, 11.458], [8.207, 4.47, 9.805], [3.098, 8.751, 8.862], [1.812, 1.54, 9.762], [7.66, 6.186, 11.762], [8.563, 2.838, 5.853], [2.452, 0.552, 12.363], [8.208, 5.837, 5.823], [5.367, 1.318, 10.046], [2.876, 1.287, 7.4], [6.527, 3.815, 15.045], [8.455, 3.114, 7.467], [5.592, 3.574, 5.719], [1.46, 2.839, 12.043], [9.53, 8.482, 6.062], [0.432, 0.506, 7.392], [6.58, 5.996, 5.776], [1.726, 0.815, 5.114], [3.47, 6.13, 12.25], [4.114, 5.325, 6.71], [0.811, 6.047, 8.403], [7.326, 1.817, 5.438], [3.094, 6.991, 13.561], [5.427, 6.616, 10.519], [8.527, 1.252, 15.581], [6.816, 7.326, 11.014], [1.43, 6.865, 7.151], [6.365, 1.569, 11.302], [1.761, 5.754, 6.0], [0.34, 3.871, 11.515], [0.641, 4.086, 9.962], [8.563, 4.352, 5.167], [1.959, 5.907, 17.991], [5.712, 1.647, 7.551], [3.323, 8.006, 10.28], [5.797, 2.002, 5.98], [6.471, 8.437, 12.261], [2.737, 7.598, 7.781], [9.898, 2.016, 5.472], [8.77, 3.032, 22.036], [10.243, 10.031, 23.421], [4.141, 8.842, 16.633], [10.245, 3.031, 23.421], [2.406, 8.281, 22.318], [4.949, 8.318, 20.106], [1.039, 4.779, 23.788], [3.519, 6.531, 22.033], [7.187, 6.571, 18.2], [6.24, 6.533, 21.839], [9.098, 1.282, 23.849], [3.847, 4.781, 23.847], [8.768, 6.534, 22.037], [8.507, 5.148, 16.335], [3.476, 4.62, 18.615], [8.246, 8.912, 13.829], [1.038, 8.282, 23.791], [1.378, 8.097, 16.753], [6.239, 10.032, 21.84], [6.112, 9.863, 19.769], [9.081, 8.83, 16.214], [0.899, 6.4, 19.638], [0.993, 3.03, 21.833], [6.287, 1.281, 23.796], [3.521, 3.032, 22.032], [9.099, 8.284, 23.85], [4.993, 3.03, 23.423], [2.481, 1.059, 20.107], [7.656, 1.283, 22.325], [3.846, 1.282, 23.846], [4.404, 6.444, 18.21], [9.93, 3.421, 17.992], [7.658, 4.782, 22.323], [3.757, 6.538, 14.946], [5.822, 6.613, 19.711], [0.859, 10.213, 19.738], [0.99, 10.03, 21.834], [2.084, 4.657, 20.184], [0.991, 6.532, 21.834], [9.1, 4.784, 23.848], [8.591, 4.967, 18.394], [7.654, 8.283, 22.326], [2.408, 4.78, 22.318], [1.841, 2.03, 15.131], [3.22, 7.165, 16.752], [5.428, 10.296, 16.52], [4.295, 4.219, 16.767], [4.99, 10.031, 23.424], [1.634, 8.281, 20.066], [10.076, 4.73, 20.016], [9.977, 9.46, 18.52], [8.366, 8.226, 18.133], [2.407, 1.282, 22.317], [10.244, 6.532, 23.42], [7.614, 8.413, 20.105], [6.288, 4.781, 23.793], [6.813, 9.508, 17.826], [4.991, 6.53, 23.423], [6.242, 3.031, 21.839], [10.971, 2.937, 16.333], [10.402, 1.525, 19.898], [6.951, 1.283, 20.138], [3.846, 8.281, 23.845], [1.912, 2.945, 17.996], [1.038, 1.282, 23.788], [4.393, 1.599, 16.681], [7.447, 4.729, 20.15], [4.889, 4.842, 20.069], [6.156, 3.13, 19.798], [3.518, 10.032, 22.033], [8.767, 10.032, 22.036], [6.286, 8.281, 23.798], [8.643, 4.817, 13.69], [6.331, 9.241, 14.749], [5.137, 9.594, 13.321], [1.505, 7.024, 13.866], [4.612, 0.073, 18.58], [4.143, 0.131, 14.63], [8.974, 2.82, 15.26], [0.546, 4.667, 15.298], [4.307, 2.693, 19.097], [7.016, 1.249, 16.173], [6.823, 3.524, 17.901], [5.658, 0.679, 12.487], [9.915, 1.013, 16.467], [10.467, 5.887, 13.991], [9.74, 6.717, 18.529], [1.705, 0.121, 17.799], [1.123, 9.959, 14.861], [0.41, 5.301, 12.259], [10.807, 9.549, 16.558], [3.198, 1.302, 18.309], [11.036, 3.187, 19.671], [7.905, 4.342, 11.61], [3.645, 8.487, 13.119], [2.358, 0.607, 14.223], [5.645, 3.138, 16.5], [7.613, 7.953, 9.741]]}, "run_times": ["melt and quench of 2 cells with the learned potential PET-MAD, 64 runs (170 atoms): 3,146 to 6,176 s each on 4 vCPUs (AMD EPYC, Intel Xeon).", "r²SCAN relaxation, 128 runs (170 atoms): 121 to 944 s each on 16 vCPUs (AMD EPYC, Intel Xeon).", "HSE06 single point, 4 runs (170 atoms): 525 to 1,645 s each on 16 vCPUs (AMD EPYC, Intel Xeon)."]}